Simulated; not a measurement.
{"material": "AlN with Zn on 16.7% of the cation sites and Si on 16.7% of the cation sites, as a (0001) film at -3% biaxial strain", "series": ["AlN with 8 X on cation sites and 8 Si on cation sites, in a cell of 48 formula units, as a film at -3% strain: the element X changes", "AlN with 8 Zn on cation sites and 8 X on cation sites, in a cell of 48 formula units, as a film at -3% strain: the element X changes", "AlN with n Zn on cation sites and n Si on cation sites, in a cell of 48 formula units, as a film at -3% strain: the number n changes", "AlN with 8 Zn on cation sites and 8 Si on cation sites, in a cell of 48 formula units, as a film: the strain changes"], "method": "Plane-wave PAW DFT in our DFT code, with static nuclei, in a neutral periodic cell of 48 formula units, Al32Zn8Si8N48. Structures were searched with the learned potential PET-MAD, which also proposed the steps, and relaxed on r²SCAN+rVV10's forces at the k-point (¼, ¼, ¼). Values in r²SCAN, PBEsol and LDA are each relaxed again in that functional, on its own lattice, and HSE06's are single points on the r²SCAN+rVV10 structures. Energies, gaps and charges are taken on four k-points that include Γ, after a search for lower electronic states, which also tries spin in the main method, and in the others if the gap is narrow. A gap is between the last filled and the first empty level there, a defect's included. The smooth cutoff is centred at 570 eV, or 510 eV in HSE06. The film is a bulk cell with no surfaces, whose plane is held at this strain from the same composition's stress-free wurtzite phase (positive is tensile). Its height is free. The cations are in one fixed quasi-random arrangement. Coordinations are Hoppe's effective ones, with their weighted bond lengths. The layered structure is the wurtzite's own cell, relaxed with each column's mean buckling held at zero, so it needn't be a minimum. Two cells' levels are lined up by the mean electrostatic potential at their N atoms. There is no vibrational, surface or interface energy.", "known_errors": ["The checks against measurements give mean differences, for r²SCAN+rVV10 unless another method is named. Our marks were set beforehand. A value's is in brackets, and changes between compositions or stresses have to be within 50% of their size, with 80% going the right way.", "The lattice constant a, against AlScN and GaScN films: 0.8% off on 13 values (mark 1%); the changes are 31% off; 9 of 9 go the right way. This met our marks.", "The ratio c/a, against AlScN, AlBN, GaScN and ZnMgO films: 0.9% off on 20 values (mark 1.5%); the changes are 33% off; 12 of 12 go the right way. This met our marks.", "The HSE06 gap, against AlScN, AlBN, AlYN and ZnMgO films: 12% off on 13 values (mark 10%); the changes are 39% off; 7 of 8 go the right way. This missed our marks.", "The dopant's share past which rock salt is lower than wurtzite, against where it first appears in films: 33% off on 4 values (mark 25%). This missed our marks. It's 49% against 35 to 40% in AlScN, 37% against 58% in ZnMgO, and 19% against 30% in AlCrN.", "Other dopants weren't checked, nor the effects of vacancies or strain.", "VASP's r²SCAN+rVV10 differs by 1% on 7 energies (of 339 meV per formula unit on average).", "In undoped crystals, on 33 energies (of 350 meV per formula unit on average), the differences from the RPA are 3% for r²SCAN+rVV10, 5% for r²SCAN, 9% for PBEsol, 6% for LDA and 4% for HSE06.", "A doped cell's stress-free phases are searched twice, the second time harder. So a lower form may remain.", "Another quasi-random arrangement of the dopants changed 36 energies between phases by 5% on average, and 27 meV per formula unit at most."], "energy_over_the_wurtzite_phase_meV_per_formula_unit": {"layered hexagonal (held flat)": {"r²SCAN+rVV10": 688.6, "r²SCAN": 674.0, "PBEsol": 657.3, "LDA": 682.0, "HSE06": 686.2, "methods_agree_on_the_sign": "yes"}}, "lowest_of_these": {"r²SCAN+rVV10": "wurtzite", "r²SCAN": "wurtzite", "PBEsol": "wurtzite", "LDA": "wurtzite", "HSE06": "wurtzite"}, "changes": {"from": "AlN with Zn on 16.7% of the cation sites and Si on 16.7% of the cation sites, as a (0001) film at 0% biaxial strain", "the layered hexagonal (held flat) phase's energy over the wurtzite phase's, in meV per formula unit": {"r²SCAN+rVV10": 179.1, "r²SCAN": 162.9, "PBEsol": 187.2, "LDA": 198.0, "HSE06": 175.9, "methods_agree_on_the_sign": "yes"}, "the wurtzite phase's gap, in eV": {"r²SCAN+rVV10": 0.05, "r²SCAN": 0.05, "PBEsol": 0.03, "LDA": 0.01, "HSE06": 0.06, "methods_agree_on_the_sign": "too close to tell"}, "the wurtzite phase's last filled and first empty levels, in eV": {"HSE06": [0.13, 0.19]}}, "phases": {"wurtzite": {"search": "PET-MAD relaxed 17 starts, of which 17 kept this phase, and r²SCAN+rVV10 refined 1.", "r²SCAN+rVV10": {"a_A": 3.005, "c_A": 5.078, "c_over_a": 1.69, "mean_u": 0.3712, "least_and_most_buckling_of_a_column_A": [0.56, 0.75], "volume_per_cation_site_A3": 19.86, "by_element": {"Al": {"coordination": 3.9, "bond_A": 1.854, "bader_charge_e": 2.5}, "Zn": {"coordination": 3.9, "bond_A": 1.975, "bader_charge_e": 1.1}, "Si": {"coordination": 3.9, "bond_A": 1.747, "bader_charge_e": 3.17}, "N": {"coordination": 3.7, "bond_A": 1.841, "bader_charge_e": -2.38}}, "mean_stress_in_the_plane_GPa": -15.7}, "r²SCAN": {"a_A": 3.009, "c_A": 5.083}, "PBEsol": {"a_A": 3.012, "c_A": 5.091}, "LDA": {"a_A": 2.987, "c_A": 5.052}, "gap_eV": {"r²SCAN+rVV10": 3.14, "r²SCAN": 3.15, "PBEsol": 2.54, "LDA": 2.77, "HSE06": 4.03}}, "layered hexagonal (held flat)": {"r²SCAN+rVV10": {"a_A": 3.005, "c_A": 5.123, "c_over_a": 1.705, "mean_u": 0.5, "least_and_most_buckling_of_a_column_A": [0.0, 0.0], "volume_per_cation_site_A3": 20.03, "by_element": {"Al": {"coordination": 3.3, "bond_A": 1.786, "bader_charge_e": 2.51}, "Zn": {"coordination": 3.2, "bond_A": 1.885, "bader_charge_e": 1.1}, "Si": {"coordination": 3.3, "bond_A": 1.676, "bader_charge_e": 3.15}, "N": {"coordination": 3.3, "bond_A": 1.776, "bader_charge_e": -2.38}}, "mean_stress_in_the_plane_GPa": -35.7}, "r²SCAN": {"a_A": 3.009, "c_A": 5.22}, "PBEsol": {"a_A": 3.012, "c_A": 5.097}, "LDA": {"a_A": 2.987, "c_A": 5.045}, "gap_eV": {"r²SCAN+rVV10": 2.62, "r²SCAN": 2.54, "PBEsol": 2.02, "LDA": 2.15, "HSE06": 3.4}, "last_filled_and_first_empty_levels'_shifts_from_the_wurtzite_phase_eV": {"HSE06": [-0.03, -0.65]}}}, "r²SCAN+rVV10_structure_of_the_wurtzite_phase": {"cell_A": [[9.015, 0.0, 0.0], [0.0, 10.41, 0.0], [0.0, 0.0, 10.156]], "fractional_positions": {"Al": "0.9983 0.9958 0.9981; 0.1680 0.2476 0.0006; 0.0020 0.1650 0.2497; 0.0026 0.9989 0.5014; 0.1702 0.2482 0.5029; 0.0022 0.1653 0.7485; 0.1689 0.4164 0.7445; 0.9971 0.6657 0.2495; 0.1670 0.9178 0.2491; 0.0018 0.4998 0.5052; 0.0001 0.6677 0.7474; 0.1666 0.9144 0.7475; 0.3313 0.1641 0.2459; 0.4963 0.4168 0.2501; 0.4961 0.2494 0.5009; 0.3312 0.5001 0.0038; 0.5021 0.7501 0.9946; 0.5024 0.9202 0.2535; 0.5006 0.7536 0.5005; 0.5013 0.9161 0.7490; 0.8359 0.2492 0.9974; 0.6653 0.1676 0.2502; 0.6640 0.0031 0.5002; 0.8347 0.2475 0.5008; 0.6621 0.1691 0.7478; 0.8338 0.4161 0.7475; 0.6685 0.4996 0.9997; 0.8303 0.9190 0.2553; 0.6655 0.4990 0.5006; 0.8323 0.7533 0.5019; 0.6669 0.6663 0.7487; 0.8325 0.9192 0.7482", "Zn": "0.1657 0.4125 0.2547; 0.3366 0.9981 0.9989; 0.3344 0.0021 0.5047; 0.3363 0.1659 0.7528; 0.5011 0.4175 0.7518; 0.3365 0.6706 0.7501; 0.6661 0.0021 0.0002; 0.8273 0.7543 0.0000", "Si": "0.0017 0.4994 0.9974; 0.1693 0.7465 0.9970; 0.1606 0.7505 0.4981; 0.4998 0.2526 0.0008; 0.3339 0.6649 0.2473; 0.3295 0.4975 0.5017; 0.8357 0.4173 0.2480; 0.6680 0.6661 0.2555", "N": "0.9977 0.9963 0.1859; 0.1641 0.2430 0.1814; 0.0017 0.1663 0.4343; 0.1717 0.4225 0.4473; 0.0017 0.0003 0.6841; 0.1576 0.2545 0.6838; 0.0019 0.1653 0.9363; 0.1591 0.4208 0.9407; 0.9833 0.5015 0.1745; 0.1738 0.7424 0.1807; 0.0058 0.6663 0.4359; 0.1565 0.8992 0.4307; 0.9993 0.5014 0.6882; 0.1565 0.7511 0.6669; 0.0170 0.6563 0.9416; 0.1558 0.8968 0.9362; 0.3340 0.9949 0.1966; 0.5018 0.2537 0.1789; 0.3329 0.1772 0.4266; 0.4898 0.4264 0.4354; 0.3318 0.9894 0.6945; 0.5079 0.2498 0.6760; 0.3430 0.1813 0.9499; 0.4987 0.4135 0.9560; 0.3393 0.5126 0.1892; 0.5018 0.7386 0.1961; 0.3224 0.6633 0.4289; 0.5091 0.9112 0.4320; 0.3263 0.5004 0.6683; 0.5112 0.7513 0.6774; 0.3259 0.6676 0.9503; 0.5027 0.9064 0.9291; 0.6680 0.0028 0.1966; 0.8328 0.2618 0.1879; 0.6667 0.1731 0.4328; 0.8372 0.4188 0.4222; 0.6680 0.0031 0.6840; 0.8347 0.2507 0.6860; 0.6594 0.1878 0.9364; 0.8443 0.4225 0.9396; 0.6748 0.5038 0.1963; 0.8226 0.7459 0.2032; 0.6663 0.6637 0.4270; 0.8339 0.9183 0.4397; 0.6796 0.5046 0.6788; 0.8348 0.7501 0.6856; 0.6578 0.6571 0.9328; 0.8406 0.9212 0.9266"}}, "run_times": ["one phase's search with PET-MAD, and its r²SCAN+rVV10 relaxations in our DFT code (96 atoms): 139 s on 4 vCPUs (AMD EPYC).", "one phase's search with PET-MAD, and its r²SCAN+rVV10 relaxations in our DFT code (96 atoms): 171 s on 8 vCPUs (AMD EPYC).", "one phase's r²SCAN+rVV10 relaxations in our DFT code as a clamped film, with starts and steps from PET-MAD (96 atoms): 112 s on 8 vCPUs (Intel Xeon).", "one route's r²SCAN+rVV10 relaxations and elastic bands in our DFT code, with starts and steps from PET-MAD (96 atoms): 799 s on 8 vCPUs (AMD EPYC 9755).", "r²SCAN+rVV10 single points in our DFT code, with a search for lower electronic states and Bader charges (96 atoms): 249 s on 8 vCPUs (AMD EPYC 9755).", "the phases, bands and saddle relaxed again in r²SCAN, in our DFT code, with steps from PET-MAD (96 atoms): 645 s on 8 vCPUs (AMD EPYC 9755).", "r²SCAN single points in our DFT code, with a search for lower electronic states (96 atoms): 67 s on 8 vCPUs (AMD EPYC 9755).", "the phases, bands and saddle relaxed again in PBEsol, in our DFT code, with steps from PET-MAD (96 atoms): 616 s on 8 vCPUs (AMD EPYC 9755).", "PBEsol single points in our DFT code, with a search for lower electronic states (96 atoms): 51 s on 8 vCPUs (AMD EPYC 9755).", "the phases, bands and saddle relaxed again in LDA, in our DFT code, with steps from PET-MAD (96 atoms): 386 s on 8 vCPUs (AMD EPYC 9755).", "LDA single points in our DFT code, with a search for lower electronic states (96 atoms): 35 s on 8 vCPUs (AMD EPYC 9755).", "HSE06 single points in our DFT code, with a search for lower electronic states (96 atoms): 24 s on one H100."]}